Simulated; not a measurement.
{"formula": "Ca3Mg9Zn2", "space_group": "Immm", "property": "Bader charges", "method": {"name": "r²SCAN, with Bader's analysis of the density", "program": "our DFT code", "known_error": "In our tests on over 100 crystals, our DFT code's and VASP's mean charges of an element differed by 0.01 e in the median, and by about 0.3 e at most, in perchlorates, where our DFT code's match a calculation with all the electrons."}, "notes": ["Sites are numbered by element in the order of the structure's list, and are given only where an element's atoms differ by 0.05 e or more.", "A Bader charge is not an oxidation state: in a salt it's usually smaller, and in an alloy it also counts how the atoms share the space.", "Our own script averages the atoms' charges, and gives any maximum of the density on a bond between two like atoms of a non-metal or metalloid to those atoms.", "Electrons between the atoms, as in an electride, count as an atom's unless the density has a maximum there."], "structure": {"cell": {"a": 4.847, "b": 11.513, "c": 12.573}, "sites": [["Ca", "2a", 0, 0, 0], ["Ca", "4i", 0, 0, 0.2999], ["Mg", "2d", 0.5, 0, 0.5], ["Mg", "8l", 0, 0.2803, 0.1304], ["Mg", "8l", 0, 0.3665, 0.3653], ["Zn", "4h", 0, 0.1675, 0.5]], "relaxed_in": "r²SCAN", "starting_structure": "a calculated one from the Alexandria database"}, "values": {"mean_charges_e": {"Ca": 1.27, "Mg": 0.17, "Zn": -2.69}, "charges_of_unlike_sites_e": {"Ca1": 1.21, "Ca2": 1.31, "Mg1": 0.73, "Mg2": 0.55, "Mg3": -0.34}, "mean_basin_volumes_Å3": {"Ca": 16.9, "Mg": 23.3, "Zn": 45.1}}, "ground_state": {"method": "r²SCAN", "program": "our DFT code", "energy_above_hull_meV_per_atom": 83, "magnetic_order": "none"}, "run_times": {"this_property": ["Our DFT code, r²SCAN single point with Bader charges (14 atoms, 320 k-points): 18 s on 16 vCPUs (AMD EPYC)."]}}